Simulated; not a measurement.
{"formula": "C12H12Na2O14Rb2", "space_group": "P-1", "property": "dielectric response", "method": {"name": "r²SCAN perturbation theory for the field, and r²SCAN+rVV10 finite displacements for the vibrations, at 0 K", "program": "dft", "known_error": "In our tests against measurements, in r²SCAN, electronic permittivities of main-group and closed-shell compounds were typically 4% too high (65 crystals), but no tested crystal was molecular or hydrogen-bonded."}, "notes": ["The indices and the reflectance, at normal incidence, hold well below the gap and above the vibrations, and the polarisability is by Clausius and Mossotti's relation. A single permittivity is a mean over directions, and the single index and the reflectance follow from the mean electronic permittivity. The principal indices are listed lowest first, and the birefringence is their spread.", "Tensors have x along a and y in the plane of a and b, and a Born tensor is that of the atom at its site's listed position, with a row for each direction of the field. An element's sites are numbered in the structure's order.", "The listed frequencies are harmonic, at Γ and transverse, with each degenerate set given once, and a negative one is imaginary. Stability away from Γ wasn't calculated.", "The remaining notes are on the crystal's structure and ground state.", "The gap in r²SCAN+rVV10 is typically 20 to 30% too narrow, by our tests."], "caution": "Some of these results are doubtful; see the notes after them.", "structure": {"cell": {"a": 5.831, "b": 8.362, "c": 10.181, "alpha": 71.95, "beta": 78.24, "gamma": 73.01}, "sites": [["Rb", "2i", 0.2075, 0.2128, 0.7092], ["Na", "2i", 0.2633, 0.8791, 0.5614], ["H", "1a", 0, 0, 0], ["H", "1h", 0.5, 0.5, 0.5], ["H", "2i", 0.0892, 0.604, 0.6677], ["H", "2i", 0.1992, 0.3823, 0.0041], ["H", "2i", 0.4148, 0.643, 0.8211], ["H", "2i", 0.4297, 0.204, 0.0723], ["H", "2i", 0.3734, 0.5481, 0.1003], ["C", "2i", 0.087, 0.1501, 0.1082], ["C", "2i", 0.2142, 0.3404, 0.2222], ["C", "2i", 0.2456, 0.1871, 0.354], ["C", "2i", 0.2417, 0.2725, 0.0954], ["C", "2i", 0.4056, 0.5251, 0.3087], ["C", "2i", 0.4068, 0.4434, 0.1952], ["O", "2i", -0.0195, 0.4526, 0.24], ["O", "2i", 0.0539, 0.8921, 0.7862], ["O", "2i", 0.079, 0.1931, 0.4548], ["O", "2i", 0.119, 0.0966, -0.0016], ["O", "2i", 0.3307, 0.6824, 0.2938], ["O", "2i", 0.4326, 0.0665, 0.3533], ["O", "2i", 0.496, 0.4176, 0.4209]], "relaxed_in": "r²SCAN+rVV10", "starting_structure": "a measured one from the Crystallography Open Database"}, "values": {"static_permittivity": null, "electronic_permittivity": 2.35, "ionic_permittivity": null, "refractive_index": 1.53, "principal_refractive_indices": [1.501, 1.526, 1.569], "birefringence": 0.068, "reflectance_below_the_gap": 0.044, "electronic_polarisability_Å3_per_formula_unit": 33.1, "static_permittivity_tensor": null, "electronic_permittivity_tensor": [[2.28, 0.05, 0.01], [0.05, 2.36, 0.07], [0.01, 0.07, 2.4]], "born_charges_e": [{"site": "Rb", "mean": 1.28, "tensor": [[1.19, -0.08, -0.06], [-0.03, 1.37, 0.08], [-0.02, 0.01, 1.28]]}, {"site": "Na", "mean": 1.12, "tensor": [[1.16, 0.05, -0.01], [-0.03, 1.08, -0.08], [-0.07, -0.13, 1.12]]}, {"site": "H1", "mean": 1.14, "tensor": [[1.44, 1.03, 0.13], [1.47, 1.64, 0.12], [0.75, 0.62, 0.33]]}, {"site": "H2", "mean": 1.08, "tensor": [[0.64, 0.67, 0.66], [0.39, 0.94, 0.78], [0.66, 1.38, 1.66]]}, {"site": "H3", "mean": 0.46, "tensor": [[0.48, -0.11, 0.03], [-0.08, 0.44, -0.14], [-0.03, -0.08, 0.47]]}, {"site": "H4", "mean": 0.04, "tensor": [[0.11, -0.05, -0.03], [-0.02, 0, 0.01], [-0.04, 0.05, 0]]}, {"site": "H5", "mean": 0.08, "tensor": [[0.1, 0.02, -0.01], [0, 0.09, -0.07], [0, -0.03, 0.06]]}, {"site": "H6", "mean": 0.05, "tensor": [[-0.01, 0.03, -0.02], [0.02, 0.05, -0.06], [0.03, -0.06, 0.11]]}, {"site": "H7", "mean": 0.0, "tensor": [[0.08, -0.02, -0.05], [-0.01, -0.01, 0.04], [-0.06, 0.12, -0.08]]}, {"site": "C1", "mean": 1.67, "tensor": [[1.26, 0.68, -0.34], [0.61, 1.3, 0.89], [-0.41, 0.83, 2.46]]}, {"site": "C2", "mean": 0.52, "tensor": [[0.96, -0.18, -0.06], [-0.18, 0.55, 0.28], [0.03, 0.31, 0.04]]}, {"site": "C3", "mean": 1.5, "tensor": [[1.37, -0.85, -0.63], [-0.94, 1.49, -0.01], [-0.46, -0.14, 1.65]]}, {"site": "C4", "mean": -0.14, "tensor": [[-0.3, -0.19, 0.22], [-0.3, -0.18, 0.03], [-0.02, 0.04, 0.06]]}, {"site": "C5", "mean": 1.49, "tensor": [[0.6, -0.21, 1.01], [-0.17, 2.08, -0.08], [0.73, -0.37, 1.79]]}, {"site": "C6", "mean": -0.19, "tensor": [[-0.19, -0.21, -0.14], [-0.07, -0.25, -0.2], [-0.15, -0.24, -0.14]]}, {"site": "O1", "mean": -0.96, "tensor": [[-1.13, 0.38, 0.03], [0.26, -1.01, 0.02], [0.14, -0.14, -0.75]]}, {"site": "O2", "mean": -1.27, "tensor": [[-1.21, -0.29, 0.38], [-0.11, -0.88, -0.27], [0.69, -0.04, -1.72]]}, {"site": "O3", "mean": -1.3, "tensor": [[-1.22, 0.22, 0.6], [0.41, -0.98, -0.28], [0.35, 0.08, -1.69]]}, {"site": "O4", "mean": -1.57, "tensor": [[-1.22, -0.74, -0.15], [-1.01, -1.76, -0.73], [-0.62, -1.12, -1.75]]}, {"site": "O5", "mean": -1.1, "tensor": [[-0.73, 0.12, -0.21], [0.03, -1.74, -0.07], [-0.15, 0.29, -0.83]]}, {"site": "O6", "mean": -1.29, "tensor": [[-1.3, 0.76, -0.06], [0.71, -1.65, 0.22], [0.1, 0.05, -0.91]]}, {"site": "O7", "mean": -1.5, "tensor": [[-1.05, -0.17, -0.89], [0.01, -1.29, -0.01], [-0.75, -0.42, -2.17]]}], "infrared_active_frequencies_cm-1": [-465, -64, 48, 57, 74, 96, 106, 113, 124, 139, 144, 150, 164, 183, 200, 208, 230, 269, 287, 290, 304, 383, 448, 465, 515, 543, 597, 614, 624, 673, 703, 742, 847, 852, 897, 908, 945, 964, 1067, 1084, 1121, 1205, 1276, 1280, 1304, 1313, 1333, 1372, 1382, 1413, 1426, 1437, 1464, 1573, 1611, 1632, 1727, 1746, 3023, 3035, 3071, 3101, 3536], "permittivity_that_each_adds": null, "other_optical_frequencies_cm-1": [50, 58, 68, 90, 92, 105, 116, 124, 135, 143, 151, 164, 167, 180, 198, 213, 219, 254, 274, 283, 323, 372, 397, 480, 527, 542, 581, 617, 620, 689, 713, 742, 788, 849, 853, 902, 927, 950, 977, 1069, 1085, 1122, 1206, 1275, 1302, 1309, 1367, 1383, 1417, 1431, 1444, 1477, 1640, 1664, 1671, 3022, 3037, 3070, 3104, 3537], "highest_polar_longitudinal_frequency_cm-1": 3540}, "ground_state": {"method": "r²SCAN+rVV10", "program": "dft", "energy_above_hull_meV_per_atom": 122, "magnetic_order": "none"}, "notes_on_the_results": {"notes": ["The static permittivity is too unsure to count as a result. A vibration at Γ is imaginary, at 465i cm⁻¹, so in r²SCAN+rVV10 the crystal would distort, unless zero-point motion or heat holds it. The ions' response holds only at a minimum. Moving the atoms along the vibration at 465i cm⁻¹ would lower the space group to P1. From the electrons and the real vibrations alone, the static permittivity would be principal values of 3.84, 4.85 and 21.4, with a mean of 10.0. That leaves out a polar vibration that came out imaginary or at zero, so a real crystal's value may be far higher for a field along that vibration's dipole.", "The lowest optical vibration's kinetic energy is 81% H and 13% C, and the highest one's 94% H.", "By site, the lowest vibration's kinetic energy is 70% H2 and 10% C5.", "A proton lies in a short hydrogen bond, which harmonic vibrations describe poorly.", "The structure's symmetry forbids piezoelectricity."]}, "run_times": {"this_property": ["r²SCAN+rVV10 finite-difference Γ-point phonons with their ground state (42 atoms, 24 k-points): 18 min on 16 vCPUs (Intel Xeon).", "r²SCAN DFPT permittivity and Born charges with their ground state (42 atoms, 24 k-points, further k-points of its own for the field's response): 26 s on 16 vCPUs (Intel Xeon).", "Together these used 4.8 vCPU-hours."]}}